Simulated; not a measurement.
{"formula": "IrPSeS3", "space_group": "C2/m", "property": "orbital make-up of the electronic states", "method": {"name": "r²SCAN+rVV10, with Löwdin's projections of the states", "program": "our DFT code", "known_error": "In our tests on 61 crystals, our DFT code and VASP agreed within 0.05 eV on a centre and 1 point on a share nine times in ten, but another choice of orbitals often changes a share by 10 to 60% of itself, and typically moves a centre by 0.1 eV, or by 0.3 for an early metal's d and 0.7 for a metal's p."}, "notes": ["Our DFT code projects the states on free atoms' orbitals, made orthogonal by Löwdin's method, and our own script averages over energy, so counts and shares are approximate.", "A shell's centre is the mean energy of the middle 80% of its filled states, over all its element's atoms, and its marks are the means around their 10% and 90% points. Its count includes its share of the bonds, so a formally empty shell has one too.", "Energies are from the valence-band top, and states are counted down to −12 eV, or −17 for P 3p, Se 4p and S 3p. A shell may have gaps between its marks, so its centre is a mean and needn't be a level. Weight in a distant band can pull a mark far out, and the centre too.", "The shares of the highest filled and the lowest empty state are means over any states that are degenerate with them. Those within 0.3 eV can differ, since a flatter band nearby can outweigh that state.", "The rest of the states lies in shells that aren't named, such as most elements' outer s, or in no orbital, as between the atoms. Most metals' empty p shells aren't projected on, so their neighbours' counts and shares take in part of that weight.", "These states are calculated without spin–orbit coupling, which would split Ir 5d and Se 4p.", "The remaining notes are on the crystal's structure and ground state.", "The gap in r²SCAN+rVV10 is typically 20 to 30% too narrow, by our tests."], "structure": {"cell": {"a": 11.474, "b": 7.393, "c": 5.896, "beta": 93.92}, "sites": [["Ir", "4g", 0, 0.2427, 0], ["P", "4i", 0.2068, 0, 0.8589], ["Se", "4i", 0.4001, 0, 0.7933], ["S", "4i", 0.1129, 0, 0.1641], ["S", "8j", 0.1431, 0.2364, 0.7251]], "relaxed_in": "r²SCAN+rVV10", "starting_structure": "a calculated one from the Open Quantum Materials Database"}, "values": {"filled_shells": {"Ir 5d": {"electrons_per_atom": 7.6, "centre_eV": -2.68, "lower_mark_eV": -5.7, "upper_mark_eV": -0.5}, "P 3p": {"electrons_per_atom": 2.8, "centre_eV": null, "lower_mark_eV": null, "upper_mark_eV": -2.7}, "Se 4p": {"electrons_per_atom": 4.2, "centre_eV": -3.56, "lower_mark_eV": -7.0, "upper_mark_eV": -0.8}, "S 3p": {"electrons_per_atom": 4.4, "centre_eV": -3.41, "lower_mark_eV": -6.8, "upper_mark_eV": -0.6}}, "shares_within_0.3_eV_of_the_valence_band_top_percent": {"S 3p": 52, "Ir 5d": 34, "Se 4p": 10, "P 3p": 2, "the rest": 3}, "shares_within_0.3_eV_of_the_conduction_band_bottom_percent": {"S 3p": 30, "Ir 5d": 26, "P 3p": 14, "Se 4p": 12, "the rest": 18}, "shares_of_the_highest_filled_state_percent": {"S 3p": 48, "Ir 5d": 38, "Se 4p": 10, "P 3p": 1, "the rest": 3}, "shares_of_the_lowest_empty_state_percent": {"Ir 5d": 35, "S 3p": 28, "P 3p": 11, "Se 4p": 10, "the rest": 16}}, "ground_state": {"method": "r²SCAN+rVV10", "program": "our DFT code", "energy_above_hull_meV_per_atom": 97, "magnetic_order": "none"}, "notes_on_the_results": {"notes": ["Part of P 3p lies far down, among the s bands, which pull its lower mark down to −13.9 eV, and can pull its centre too, which comes out at −7.54 eV, so neither is given as a value."]}, "run_times": {"this_property": ["Our DFT code, r²SCAN+rVV10 single point with density of states (12 atoms, 80 k-points, 810-point k-mesh for the density of states): 31 s on 16 vCPUs (AMD EPYC)."]}}